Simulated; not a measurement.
{"formula": "Y3Au3Sb4", "space_group": "I-43d", "property": "point defect", "of": {"defect": "Y vacancy"}, "method": {"name": "r²SCAN supercell at one k-point, searched from several starting structures in PBEsol, corrected for its size, and set against HSE06's band edges", "program": "VASP 6.6.1, with our DFT code for the band edges and the permittivity, and pydefect 0.10.1 for the correction"}, "notes": ["At a charge of −1 or above, the vacancy's holes can bond the anions around it in many ways. So further starting structures brought those anions together, or moved one towards the empty site. The most promising new structures, if any, were also relaxed in r²SCAN, and count where it finds them clearly lower. A still lower one isn't ruled out."], "caution": "Some of these results are doubtful; see the notes after them.", "values": {"host_band_gap_eV": 0.97, "stable_charges": [0, -1, -3], "further_charges_may_be_stable": true, "transition_levels": [{"charges": "0/-1", "above_valence_band_eV": 0.14, "below_conduction_band_eV": 0.83, "kind": "probably a shallow acceptor"}, {"charges": "-1/-3", "above_valence_band_eV": 0.53, "below_conduction_band_eV": 0.44}], "formation_energy_with_fermi_level_at_valence_band_top_eV": {"0": 1.72, "-1": 1.86, "-2": 2.63, "-3": 2.93}, "formation_energy_with_fermi_level_in_mid_gap_eV": 1.38, "growth_for_these_energies": {"favours_the_defect": "most", "chemical_potentials_from_elements_at_0_K_eV": {"Y": -2.97}, "in_equilibrium_with": ["solid AuSb₂ from the Materials Project", "solid Y₃Au₉Sb from OQMD"]}, "opposite_growth": {"chemical_potentials_from_elements_at_0_K_eV": {"Y": -2.45}, "in_equilibrium_with": ["solid YAu₃ from the Materials Project", "solid YSb from the Materials Project"], "adds_to_formation_energy_eV": 0.52}, "unpaired_electrons": {"0": 1, "-1": 0, "-3": 0}, "capture_of_a_carrier": {"charge_before": -2, "captures": "electron", "zero_phonon_line_eV": 0.68, "relaxation_energy_eV": 0.05, "mean_phonon_energy_meV": null, "huang_rhys_factor": null, "classical_barrier_to_nonradiative_capture_eV": null, "emission_peak_if_radiative_eV": 0.63, "emission_width_at_300_K_eV": 0.12}}, "structure": {"cell": {"a": 9.908}, "sites": [["Y", "12a", 0.375, 0, 0.25], ["Au", "12b", 0.875, 0, 0.25], ["Sb", "16c", 0.0867, 0.0867, 0.0867]], "relaxed_in": "r²SCAN", "starting_structure": "a measured one from the Crystallography Open Database"}, "ground_state": {"method": "r²SCAN", "program": "our DFT code", "energy_above_hull_meV_per_atom": 0, "magnetic_order": "none"}, "notes_on_the_results": {"notes": ["Charges from +1 to −3 were calculated, in a supercell of 60 atoms whose images lie 9.9 Å apart. There, at one mean-value k-point, away from Γ, VASP relaxed 29 defect structures with PBEsol, and then, with r²SCAN, the best at each charge that the defect held. A relaxation stops, often at its first step in the second functional, once it is predicted to gain under 4 meV more in the first or 8 meV in the second, and that gain is counted. One that runs out of steps may have up to 50 meV left. The size correction (after Kumagai and Oba) uses a static permittivity of 31.", "Aligned by the mean electrostatic potential, HSE06's valence-band top lies 0.16 eV below r²SCAN's, and its conduction-band bottom 0.02 eV above r²SCAN's, whose gap is 0.79 eV with the supercell's settings. These values leave out spin–orbit coupling, which narrows the ground state's gap by 0.07 eV. Unless it is said below, a deep level stays put while those edges move, so its depth changes by that edge's shift.", "The level (−1/−3) takes more than one electron at once (negative U), and there the charge −2 lies 0.24 eV higher. At a charge of 0 the hole has a wide orbital made of the band's own states, so that hole's energy is counted from the valence-band top, and moves with it from r²SCAN to HSE06.", "At a charge of −3, its 4 nearest Au (at first 3.03 Å away) move by under 0.05 Å on average, and its 8 nearest Sb (at first 3.39 to 3.47 Å away) move by under 0.05 Å on average. At a charge of −1, one Sb atom nearby moves 1.3 Å towards the site, and then has 3 Au at 2.69 to 2.76 Å, 1 Sb at 3.10 Å and 2 Y at 3.11 to 3.16 Å. At a charge of 0, with one unpaired electron, one Sb atom nearby moves 1.3 Å towards the site, and then has 3 Au at 2.70 to 2.77 Å, 1 Sb at 3.08 Å and 2 Y at 3.12 to 3.15 Å.", "At a charge of −2 the defect can capture an electron from the conduction-band bottom, which frees 0.68 eV. The atoms then move, by 1.3 amu^½ Å in mass-weighted distance, and give 0.05 eV to phonons, so the emission peaks at 0.63 eV. They relax too little within the cell for the phonons' energy to be told from noise, but by a classical estimate the band is 0.12 eV wide at half its height at 300 K. As it came, that energy is 15 meV, for a Huang–Rhys factor of 3.4, which is only for information. The two states' parabolas cross 2.0 eV up, which is the classical barrier to capture without light. Any error in HSE06's gap passes into these energies. This capture is at the level (−2/−3), 0.29 eV above the valence-band top and 0.68 eV below the conduction-band bottom. That isn't among the levels above, since the state at a charge of −2 misses being stable by 0.24 eV where it comes nearest. In that state, with one unpaired electron, its 4 nearest Au (at first 3.03 Å away) move by under 0.05 Å on average, and its 8 nearest Sb (at first 3.39 to 3.47 Å away) move by under 0.05 Å on average. With so little relaxation the barrier can't be told from noise either. In our tests in GaN, this method's emission peaks were 0.15 to 0.9 eV too low.", "These further numbers aren't settled. A state at a charge of +1 isn't counted, since a carrier is too loosely held for this method to be trusted on its energy. If it is counted, then by r²SCAN's own states, at +1, 0, −1, −2 and −3, (+1/0) lies 0.08 eV above the valence-band top. A carrier in a wide orbital is counted from its band edge there, and moves with it from r²SCAN to HSE06. The energy of so spread a hole depends on the cell. At its one k-point, the perfect crystal's highest filled level lies 0.10 eV below the valence-band top.", "The level (0/−1) is probably shallow, since nearly all of its depth is the correction for the cell's size. Only the nearest neighbours are listed, so longer bonds may be left out.", "The remaining notes are on the crystal's structure and ground state.", "Without spin–orbit coupling, a narrow gap in r²SCAN of a compound of Sb, Te, Hg or Tl can be too wide as well as too narrow."], "on_the_method": {"known_error": "This sort of defect wasn't checked systematically, but donors' levels deeper than 0.1 eV were 0.4 eV from measured ones on average, and anion vacancies' 0.6 eV; formation energies were 0.5 eV off for Schottky and Frenkel pairs, nearly all in halides, and a like calculation of neutral oxygen vacancies was 0.8 eV off."}}, "run_times": {"this_property": ["Our DFT code, r²SCAN single point (20 atoms, 3×3×3 k-mesh): 10 s on 4 vCPUs (AMD EPYC).", "Our DFT code, HSE06 single point with band energies (20 atoms, 32 k-points, bands at 1 k-point): 2.7 min on 16 vCPUs (AMD EPYC).", "Our DFT code, r²SCAN single point with band energies (20 atoms, 32 k-points, bands at 4 k-points): 15 s on 4 vCPUs (AMD EPYC).", "Our DFT code, r²SCAN DFPT Γ-point phonons, permittivity and Born charges with their ground state (20 atoms, 4×4×4 k-mesh, further k-points of its own for the field's response): 4.9 min on 16 vCPUs (AMD EPYC).", "pydefect, finite-size charge corrections, 35 runs: 2 to 4 s each on 4 vCPUs, summing to 78 s.", "Its runs, timed or not, include those on the perfect crystal, and any on an element, but not those behind its hull of competing phases."]}}